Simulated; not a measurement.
{"formula": "Cs6K3AlSb4", "space_group": "P6_3/mmc", "property": "lattice thermal conductivity", "of": {"temperature_K": 600}, "method": {"name": "the phonons' Boltzmann equation with three-phonon, four-phonon and isotope scattering, and wave-like tunnelling between branches, on forces from r²SCAN+rVV10", "program": "The DFT code, phono3py 4.13 and FourPhonon 1.3, with our own scripts for the force constants", "known_error": "In our tests near 300 K, some in PBEsol, crystals that were too anharmonic for this method or had imaginary modes came out at 0.3 to 4 times the measured value."}, "notes": ["An element's sites are numbered in the order in which the structure lists them.", "Wavevectors q are in the reciprocal axes of the conventional cell.", "The values leave out spin–orbit coupling.", "The remaining notes are on the crystal's structure and ground state.", "Without spin–orbit coupling, a narrow gap in r²SCAN+rVV10 of a compound of Sb, Te, Hg or Tl can be too wide as well as too narrow."], "caution": "Some of these results are doubtful; see the notes after them.", "values": {"conductivity_W_per_m_K": null}, "structure": {"cell": {"a": 10.948, "c": 11.463}, "sites": [["Cs", "12k", 0.2094, 0.4188, 0.5426], ["K", "6h", 0.1193, 0.2386, 0.25], ["Al", "2c", "1/3", "2/3", 0.25], ["Sb", "2a", 0, 0, 0], ["Sb", "6h", 0.4731, 0.9462, 0.25]], "relaxed_in": "r²SCAN+rVV10", "starting_structure": "a measured one from the Crystallography Open Database"}, "ground_state": {"method": "r²SCAN+rVV10", "program": "dft", "energy_above_hull_meV_per_atom": 0, "magnetic_order": "none"}, "notes_on_the_results": {"notes": ["The conductivity isn't settled, since in displacements as large as thermal motion's at 600 K the cubic forces are 38.6% of the harmonic ones, and we trust force constants of the lattice at rest only up to 30%. Its phonons' widths are on average 7.5% of their frequencies. The fitted force constants give no imaginary phonon.", "The solution itself came to 0.29 W/(m K), as a mean over directions. That and the figures below may be far off, and count as no values. In our tests, crystals that were too anharmonic mostly came out at 0.4 to 0.9 times their measured conductivities, but CuI at 4 times. The force constants were fitted to the forces in 46 randomly displaced supercells, with Born charges found by perturbation theory with r²SCAN.", "By direction, the solution came to 0.32 W/(m K) in the plane of a and b, and 0.23 along c.", "The heat capacity is 0.97 MJ/(m³ K). In displacements as large as classical thermal motion's, the cubic forces are 39% of the harmonic ones. The strongest bonds set that figure, which says little of a loosely held atom. Over all the modes, most of which carry little heat, the phonons' widths are on average 7.5% of their frequencies, and would be 4.1% without four-phonon scattering. Four-phonon collisions make 21% of the scattering of those that carry the heat.", "Half of the heat is carried by phonons below 22 cm⁻¹, and nine tenths below 60, in a spectrum that reaches 304 and whose widest gap runs from 183 to 296. Half is carried by free paths of over 7.3 nm, in modes that hold 0.75% of the heat capacity. Half is carried by phonons that are faster than 1.4 km/s, and half by those that live longer than 4.6 ps. These medians follow whichever modes still carry the heat, so more scattering can raise them.", "By frequency, in steps of 10 cm⁻¹ from zero, the shares of the heat are 8, 37, 28, 9, 5, 4, 2, 2, 1 and 1%, with 4% above 100. By branch, counted from the lowest at each wavevector, the first 6 carry 16, 26, 28, 4, 2 and 0%, and the other 78 together 24%.", "These are the 8 modes with the largest shares of the heat on this mesh of 245 wavevectors, each with its number of equivalent wavevectors, its frequency, speed and lifetime, and their joint share: branch 3 at q = (1/7, 0, 0), ×6, 14 cm⁻¹, 2.7 km/s, 13 ps, 7.7%; branch 2 at q = (1/7, 0, 1/5), ×12, 12 cm⁻¹, 1.5 km/s, 15 ps, 5.7%; branch 3 at q = (1/7, 0, 1/5), ×12, 19 cm⁻¹, 2.4 km/s, 5.7 ps, 5.4%; branch 2 at q = (1/7, 0, 0), ×6, 8 cm⁻¹, 1.5 km/s, 23 ps, 4.3%; branch 3 at q = (0, 0, 1/5), ×2, 15 cm⁻¹, 2.6 km/s, 14 ps, 3.3%; branch 1 at q = (1/7, 0, 1/5), ×12, 11 cm⁻¹, 1.4 km/s, 8.1 ps, 2.6%; branch 3 at q = (1/7, 1/7, 0), ×6, 23 cm⁻¹, 2.5 km/s, 6.1 ps, 2.4%; branch 3 at q = (1/7, 1/7, 1/5), ×12, 26 cm⁻¹, 2.2 km/s, 3.9 ps, 2.4%. The modes nearest Γ also stand for the longer waves that the mesh misses, so their shares, and those of the lowest frequencies, depend on the mesh. The four-phonon rates are sampled at random, so the lifetime and share of a mode that is scattered mostly that way can be far off.", "It would be 73% higher without four-phonon scattering, the same with one isotope of each element, and the same by relaxation times. The rise without four-phonon scattering is more than those collisions' share suggests, partly since it rests on modes with little other scattering, which are sampled coarsely. Tunnelling between modes gives 40% of it, or 0.12 W/(m K), which is left out of the shares of the heat above. Our own correction for the longest sound waves, which phono3py's mesh samples poorly, gives 9% of the conductivity. In grains of 100 nm, whose walls scatter every phonon, it is 0.27 W/(m K), or 93% as much. That includes 0.12 W/(m K) of tunnelling, which was calculated again with the walls' scattering added to the modes' widths. Of the heat in those grains, tunnelling aside, half is carried below 23 cm⁻¹ and nine tenths below 64, and the lowest three branches carry 66%. With tunnelling, the conductivity within such a grain is 0.30 W/(m K) along a, 0.30 along b and 0.21 along c. Tunnelling isn't calculated again for the mean values without four-phonon scattering and with one isotope of each element, but is held at 0.12 W/(m K).", "By the fitted force constants, the lowest optical mode at Γ is 30 cm⁻¹, moving the atoms mostly perpendicular to c, with 100% of its kinetic energy on Cs; and the lowest mode of the waves that double the cell, at A, is 20 cm⁻¹, moving the atoms mostly perpendicular to c, with 63% of its kinetic energy on Cs and 29% on Sb (21% on Sb2). Under 40 cm⁻¹ the fit can be off by tens of cm⁻¹, and can hide a weak instability. A mode can be low because its atoms are heavy, so these shares needn't show which atom is held most loosely.", "At 600 K its phonons are strongly damped. Heat then also shifts their frequencies, which is left out, and can change the value by a third or more.", "A separate calculation of its harmonic spectrum, by frozen waves, found no imaginary mode at its own wavevectors."]}, "run_times": {"this_property": ["Drawing of randomly displaced supercells: 2 s on 4 vCPUs (AMD EPYC).", "r²SCAN+rVV10 single point, 50 runs: from 17 s (84 atoms, 2 k-points) to 1.8 min (140 atoms, 4 k-points) on 16 vCPUs (AMD EPYC), summing to 33 min.", "r²SCAN DFPT permittivity and Born charges with their ground state (28 atoms, 3×3×3 k-mesh, further k-points of its own for the field's response): 95 s on 16 vCPUs (AMD EPYC).", "phono3py and FourPhonon, phonon Boltzmann transport with three-phonon scattering and randomly sampled four-phonon processes, after a fit of force constants to given forces (28 atoms, 245 three-phonon q-points): 2.3 min on 16 vCPUs (Intel Xeon).", "Together these used 9.9 vCPU-hours."]}}